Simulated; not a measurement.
{"film": "amorphous In–Zn oxide (In:Zn = 2:1)", "defect": "one H in an oxygen vacancy", "method": "Plane-wave PAW DFT in VASP 6.6.1, with the potentials In_d, Ga_d_GW, Zn, O and H, at 450 eV, in a periodic amorphous cell of about 72 metal atoms, made self-consistent at the one k-point (¼, ¼, ¼). Each run begins with a rough one in PBEsol, which in a charged cell gives a BRMIX warning, as it starts from neutral atoms. Every run is a single point at a structure that r²SCAN relaxed in our DFT code, in a cell that a learned potential had quenched. A defect's structure is a minimum from a search about one site. It needn't be the lowest there, nor its charge the stable one. The cell has one defect for about 100 O, and a uniform background cancels any charge. Its O are matched to the perfect film's by the least movement, which also names any vacant site, and a distance from the defect is from the nearest of that site and its H. r²SCAN and LAK are meta-GGAs, and HSE06 is a screened hybrid. A shift is a core electron's binding energy, as XPS sees it, less its element's mean in the perfect cell. An initial-state shift has no hole, and is that of the depth of r²SCAN's 1s level, for the metals too. A shift with the hole comes from the cost in total energy of taking an electron from one atom's O 1s, In 3d, Ga 2p or Zn 2p shell and out of the cell, while the valence electrons relax, without spin, and the atoms and the other core electrons are held. That cost less the 1s level's depth is set against its mean over eight O, or two atoms of that metal, drawn at random from the perfect cell, and the difference is added to the initial-state shift. A defect's cell is aligned with the perfect one on the levels of the half of the atoms that lie furthest from the defect. The atoms described are any hydroxyl's O, the nearest metal to any H on metal and, where electrons are trapped, the nearby metal or pair of metals whose spheres gain most s electrons in r²SCAN. Beside an H, those must also match the metals that hold the electrons in our DFT code. If that leaves no O or no metal, the most changed one is added, which is that within 4 Å whose 1s level the defect moves most, up or down. In, Ga and Zn count as bonded to O within 2.65, 2.35 and 2.5 Å, and to H within 2.45, 2.2 and 2.25, and H to O within 1.3.", "film's_making": "The film is modelled by 8 cubic, periodic and stoichiometric cells of 168 atoms, with no surface and no hydrogen of their own. A learned potential cooled each from a melt, at 30 K/ps from 1,900 to 700 K, at no pressure. Most compositions were cooled more slowly, but those like this one then tend to crystallise. r²SCAN relaxed the cells to zero pressure, though a cube keeps a shear stress of about 1 GPa, and aged them: it put a vacancy (neutral, and +2) or a proton at each O, or a hydride beside each metal atom, relaxed, undid that and relaxed again, and kept any form that was over 0.04 eV lower with no O–O or metal–metal bond. A wider search can still find lower ones. A sputtered or ALD film isn't made so, and its structure may differ.", "known_errors": "An initial-state shift can have the wrong sign beside a defect: in our first 450 or so defects, r²SCAN's hole added 0.4 to 1.0 eV at a hydroxyl, and took 0.3 to 1.0 eV from a metal with trapped electrons, 0.2 ± 0.1 from a hydride's metal and 0.1 ± 0.2 from an O beside a vacancy. Beside a charged defect that was alone, with no free carriers, the shifts would be roughly 0.2 eV higher for each positive charge and lower for each negative one, which can be 100% of them, and that isn't added. The few drawn atoms leave the zero of the shifts with a hole unsure by about 0.04 eV, or 8% of a shift of 0.5 eV. In five defects' cells, a cutoff of 600 eV or four k-points moved r²SCAN's shifts by at most 0.01 eV, or 2% of their mean size. Between gases, such shifts were within about 5% of those of PySCF with all electrons, though each metal had only two or three gases. No larger cell was tried, and no second code has repeated a film.", "lab_check": "Against hydroxyls' measured O 1s shifts in eight crystalline hydroxides and oxyhydroxides, r²SCAN's were 14% (0.16 eV) off on average, mostly too small, which passes our bar of 25%. LAK's and HSE06's were 12% off. In amorphous InGaZnO₄, ZnGa₂O₄ and ZnAl₂O₄, seven separations of O 1s from a metal's line, less the same in that metal's own oxide, were 92% (0.23 eV) off in r²SCAN, which misses that bar, though the sources themselves scatter by 0.1 to 0.3 eV. The shifts of metal–metal bonds in GaSe and InSe had the right sign and were 33% too small, but are too few for a test. No shift at a vacancy or a hydride was checked.", "series": "XPS shifts: single H atoms in oxygen vacancies in amorphous In–Zn oxide (In:Zn = 2:1)", "cell": {"name": "cell 1, site 95", "atoms_with_no_defect": "In48 Zn24 O96", "side_Å": 13.05, "film's_density_g/cm³": 6.48}, "charge": "+1", "hydrogen_is": "H on metal", "metals_about_the_vacant_site_in_the_perfect_film": "In3", "atoms_within_4_Å_of_the_defect_or_described_below,_by_their_numbers_in_this_cell,_xyz_in_Å": "the vacant site: -0.15 -0.47 0.07; H 167: 0.00 0.00 0.00; In 25: -1.78 0.60 -0.02; In 41: 1.89 -0.61 0.23; O 77: 1.29 -2.73 0.20; O 145: 1.59 0.00 2.28; O 106: -1.75 -0.43 2.35; In 18: -0.78 -3.24 -0.07; O 163: -1.87 0.49 -2.14; O 73: -0.47 -2.53 -2.01; O 99: 2.41 -0.89 -1.85; O 146: 1.22 2.90 0.53; In 3: -0.05 -1.34 3.20; O 147: -1.81 2.70 -0.18; O 79: -2.68 -2.55 -0.07; O 91: -0.73 -3.22 2.09; In 38: 2.38 2.43 -1.09; O 131: 3.44 0.97 -0.12; In 31: 1.29 2.15 2.62; O 97: -3.72 0.08 0.53; In 2: 1.75 -3.00 -1.91; O 139: 1.27 1.96 -2.91; In 6: -1.61 -1.39 -3.31; Zn 53: -0.60 1.50 -3.44; In 24: -3.38 -1.79 1.73; O 158: -0.80 2.40 2.95; Zn 59: -0.23 3.98 0.09", "atoms": [{"line": "O 1s of atom 106", "is": "the most changed O within 4 Å", "neighbours_(and_how_many_O_each_metal_has)": "In at 2.11 Å (6 O), In at 2.20 Å (6 O), In at 2.22 Å (6 O), In at 2.58 Å (4 O)", "from_the_defect_Å": 2.79, "in_the_perfect_film": "In at 2.10 Å (6 O), In at 2.14 Å (6 O), In at 2.16 Å (6 O)", "moved_from_there_Å": 0.23, "initial-state_shift_in_r²SCAN_eV": 0.24, "of_which_the_change_from_the_perfect_film_eV": 0.41, "shift_with_the_hole_eV": {"r²SCAN": 0.02, "LAK": 0.05, "HSE06": 0.02}}, {"line": "In 3d of atom 25", "is": "the nearest metal to an H on metal", "neighbours": "O at 2.09, 2.11, 2.13 and 2.58 Å; H at 1.88 Å; nearest metal In at 3.37 Å", "from_the_defect_Å": 1.88, "in_the_perfect_film": "O at 2.05, 2.06, 2.09 and 2.12 Å; nearest metal In at 3.38 Å", "moved_from_there_Å": 0.11, "initial-state_shift_in_r²SCAN_eV": 0.78, "of_which_the_change_from_the_perfect_film_eV": 0.53, "shift_with_the_hole_eV": {"r²SCAN": 0.51, "LAK": 0.51, "HSE06": 0.6}}], "other_atoms_within_4_Å": {"columns": "the atom (and its neighbours), its distance from the defect in Å, its initial-state shift in r²SCAN, and the change in that from the perfect film, in eV", "rows": ["In 41 (5 O and 1 H, was 6 O) 2.00 0.72 0.34", "O 77 (In4) 2.68 0.70 0.01", "O 145 (In4) 2.78 0.85 0.11", "In 18 (5 O) 2.84 0.13 0.27", "O 163 (In3Zn) 2.88 0.12 0.16", "O 73 (In3) 2.95 -0.41 -0.01", "O 99 (In4) 3.16 0.39 0.12", "O 146 (In2Zn) 3.19 0.20 0.04", "In 3 (6 O) 3.24 0.18 0.07", "O 147 (In3Zn) 3.26 0.38 0.13", "O 79 (In3) 3.28 -0.22 0.20", "O 91 (In4) 3.46 0.13 0.08", "In 38 (4 O) 3.57 0.42 0.01", "O 131 (In4) 3.58 0.50 0.01", "In 31 (5 O) 3.62 0.05 0.04", "O 97 (In4) 3.64 0.10 -0.03", "In 2 (6 O, was 5 O) 3.73 -0.03 -0.23", "O 139 (In3Zn) 3.73 0.77 -0.01", "In 6 (6 O) 3.80 0.00 0.30", "Zn 53 (4 O) 3.80 0.31 0.03", "In 24 (6 O) 3.86 -0.06 0.11", "O 158 (In2Zn) 3.89 -0.40 0.06", "Zn 59 (4 O) 3.98 0.35 0.23"]}, "initial-state_shifts_in_r²SCAN_of_the_cell's_95_O": {"mean_change_from_the_perfect_film_of_the_14_within_4_Å_eV": 0.09, "greatest_eV": {"here": 0.85, "at_the_same_sites_in_the_perfect_film": 0.78}, "number_over_+0.8_eV": {"here": 1, "at_the_same_sites_in_the_perfect_film": 0}}, "rough_addition_to_the_shifts_beside_the_defect_if_it_were_alone,_with_no_background_or_free_carriers,_as_a_point_charge_in_the_film's_calculated_static_permittivity_eV": 0.18, "mean_seconds_for_one_hole_on_16_vCPUs,_with_the_last_two_starting_from_r²SCAN's_orbitals": {"the start in PBEsol": 242, "r²SCAN": 398, "LAK": 574, "HSE06": 2325}, "run_times": ["r²SCAN ground state, with core levels and field gradients, in VASP, 2 runs (168 atoms): 612 to 677 s each on 16 vCPUs (AMD EPYC, Intel Xeon).", "single points with a core hole in r²SCAN, then LAK, then HSE06, in VASP, 2 runs (168 atoms): 3,380 to 3,702 s each on 16 vCPUs (AMD EPYC).", "LAK ground state, with core levels and field gradients, in VASP (168 atoms): 879 s on 16 vCPUs (AMD EPYC).", "HSE06 ground state, with core levels and field gradients, in VASP (168 atoms): 2,198 s on 16 vCPUs (Intel Xeon)."]}